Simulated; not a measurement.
{"formula": "TlCr5S8", "space_group": "C2/m", "property": "lattice thermal conductivity", "of": {"temperature_K": 300}, "method": {"name": "harmonic phonons by finite displacements in r²SCAN", "program": "Our DFT code for the forces and phonopy 4.13 for the interpolation, with our own scripts for the force constants and sums", "known_error": "In our tests of r²SCAN, 11 of 136 crystals with a measured structure had an imaginary mode, and in 7 crystals whose lowest mode was at 20i to 73i cm⁻¹, VASP's lay within 9 cm⁻¹ of it."}, "notes": ["Wavevectors q are in the reciprocal axes of the conventional cell.", "The vibrations are calculated without spin–orbit coupling, which can shift them with such heavy atoms.", "The remaining notes are on the crystal's structure and ground state.", "r²SCAN can choose the wrong magnetic order, or give one to a crystal that really has none."], "caution": "The crystal's structure or ground state is in some doubt; see the notes after the results.", "values": {"conductivity_W_per_m_K": null}, "structure": {"cell": {"a": 17.769, "b": 3.48, "c": 8.686, "beta": 104.87}, "sites": [["Tl", "2a", 0, 0, 0], ["Cr", "2d", 0, 0.5, 0.5], ["Cr", "4i", 0.1573, 0, 0.4794], ["Cr", "4i", 0.2051, 0, 0.8326], ["S", "4i", 0.0745, 0, 0.6547], ["S", "4i", 0.2615, 0, 0.3448], ["S", "4i", 0.3292, 0, 0.0138], ["S", "4i", 0.4142, 0, 0.6737]], "relaxed_in": "r²SCAN", "starting_structure": "a calculated one from the Materials Project"}, "ground_state": {"method": "r²SCAN", "program": "our DFT code", "energy_above_hull_meV_per_atom": 0, "magnetic_order": "antiferromagnetic"}, "notes_on_the_results": {"notes": ["No conductivity was calculated, since the Boltzmann equation needs every phonon to be real.", "There are imaginary modes at 2 of the 6 wavevectors that were calculated. The lowest calculated mode is 21i cm⁻¹ at q = (1/2, 1/2, 1/2). It has 100% of its kinetic energy on Tl, and moves the atoms mostly along a. Tl moves furthest. So the crystal would probably distort at 0 K, unless zero-point motion prevents it. Heat can make such a structure stable, which harmonic phonons can't show.", "The remaining notes are on the crystal's structure and ground state.", "Against the structure on which the magnetic orders were first compared, the lowest one's relaxation strains the crystal by up to 1.4% and shifts atoms by up to 0.09 Å.", "Without a U, the gap in r²SCAN of a compound with moments on an open d shell can be several times too narrow."]}, "run_times": {"this_property": ["Our DFT code, r²SCAN single point, 122 runs (spin-polarised): from 46 s to 77 s (both of those: 28 atoms, 56 k-points) on 16 vCPUs, summing to 2.0 h.", "Our DFT code, PBEsol+U single point, 2 runs (28 atoms, spin-polarised): 11 s (40 k-points) and 22 s (96 k-points) on 16 vCPUs (AMD EPYC).", "Our DFT code, PBEsol+U relaxation, 2 runs (28 atoms, spin-polarised): 25 s (54 k-points, 7 steps) and 28 s (96 k-points, 2 steps) on 16 vCPUs (AMD EPYC).", "Our DFT code, PBEsol+U single point with band energies, 3 runs (28 atoms, 96 k-points, spin-polarised): from 38 s (bands at 15 k-points) to 64 s (bands at 99 k-points) on 16 vCPUs (AMD EPYC), summing to 2.4 min.", "Our DFT code, PBEsol+U DFPT permittivity and Born charges with their ground state (28 atoms, 54 k-points, further k-points of its own for the field's response, spin-polarised): 1.8 min on 16 vCPUs (AMD EPYC).", "phonopy, phonon spectrum and thermal properties from given force constants (14 atoms): 7 s on 4 vCPUs (AMD EPYC).", "phonopy, phonon density of states from given force constants (14 atoms): 4 s on 4 vCPUs (AMD EPYC).", "Together these used 33 vCPU-hours."]}}